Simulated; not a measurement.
{"series": "Core levels of the products of the adsorption of the compounds MF3 on bare AlN(10-10)", "what_changes": "the central atom M", "about": "These values are gathered from the members' own records, and the series may have further members that aren't given here. A pair of members is compared in the methods that have both. The methods disagree on it if two put it in opposite orders, each by more than any stated margin, and it's otherwise too close to tell if one is within that margin. Signs are counted likewise. A percentage is null where the mean size is within the margin. Agreement between methods doesn't show that they're right.", "quantities": [{"quantity": "shift of the named atom's line from the free molecule's, in eV", "methods_and_checks": ["Plane-wave PAW DFT in VASP 6.6.1, as the difference of total energies with and without a core hole, corrected on a surface for the hole's periodic images. Each functional takes the same structure, which r²SCAN+rVV10 in our DFT code relaxed, mostly from a learned potential's proposal. Each element's binding energies are tied to one measured line, so the functionals' agreement on their size shows little, and it's their changes between members that test them. The runs have a frozen core, and on our test molecules r²SCAN's 2p shifts of Al, Si, P and S were on average 6 to 7% larger than all-electron PySCF's, by up to 0.6 eV, and some metals' were off by as large a share or more. A small shift whose initial- and final-state parts nearly cancel can be off by a larger one. A member with unlike atoms of an element gives the sort that its note names. Unless the quantity names an element, that atom can be of another element from one member to the next, as the one that binds comes first. Outside metals each face has its own zero, its vacuum level, so a change of binding energy between faces includes that of their potentials, and spectra wouldn't show it as it stands. Members can differ in their site and coverage, and their own records have the known errors."], "members": [{"member": "BF3", "note": "1s of B in BF2, bonded to 2 F, and to N of the surface; counted from free BF3's B bonded to 3 F; its own record has a doubt; its sort is unchecked against measurements. Its energy was slow to settle, probably as electrons drifted into a level that the hole pulls down, so every functional's value may include some or all of that transfer.", "r²SCAN": -3.75, "HSE06": -3.73, "PBEsol": -3.7}, {"member": "NF3", "note": "1s of F, bonded to Al of the surface; the mean of 1 at -6.40 and 2 at -5.82 in r²SCAN; counted from free NF3's F bonded to N; its sort is unchecked against measurements", "r²SCAN": -6.01, "HSE06": -6.2, "PBEsol": -5.94}], "agreement": {"margin": 0.1, "all methods": {"on_each_member's_sign": {"agree": 2, "disagree": 0}, "on_each_pair's_order": {"agree": 1, "disagree": 0}}, "HSE06 against r²SCAN": {"on_each_member's_sign": {"agree": 2, "disagree": 0}, "on_each_pair's_order": {"agree": 1, "disagree": 0}, "mean_difference": -0.085, "mean_absolute_difference_as_percent_of_the_mean_size": 2.2, "mean_absolute_difference_in_changes_between_members_as_percent_of_their_mean_size": 9.3}, "PBEsol against r²SCAN": {"on_each_member's_sign": {"agree": 2, "disagree": 0}, "on_each_pair's_order": {"agree": 1, "disagree": 0}, "mean_difference": 0.06, "mean_absolute_difference_as_percent_of_the_mean_size": 1.2, "mean_absolute_difference_in_changes_between_members_as_percent_of_their_mean_size": 0.9}}}, {"quantity": "F 1s binding energy from the clean face's vacuum level, in eV", "methods_and_checks": ["Plane-wave PAW DFT in VASP 6.6.1, as the difference of total energies with and without a core hole, corrected on a surface for the hole's periodic images. Each functional takes the same structure, which r²SCAN+rVV10 in our DFT code relaxed, mostly from a learned potential's proposal. Each element's binding energies are tied to one measured line, so the functionals' agreement on their size shows little, and it's their changes between members that test them. The runs have a frozen core, and on our test molecules r²SCAN's 2p shifts of Al, Si, P and S were on average 6 to 7% larger than all-electron PySCF's, by up to 0.6 eV, and some metals' were off by as large a share or more. A small shift whose initial- and final-state parts nearly cancel can be off by a larger one. A member with unlike atoms of an element gives the sort that its note names. Unless the quantity names an element, that atom can be of another element from one member to the next, as the one that binds comes first. Outside metals each face has its own zero, its vacuum level, so a change of binding energy between faces includes that of their potentials, and spectra wouldn't show it as it stands. Members can differ in their site and coverage, and their own records have the known errors."], "members": [{"member": "BF3", "note": "1s of F in BF2, bonded to B, and to Al of the surface; its sort is unchecked against measurements", "r²SCAN": 693.31, "HSE06": 693.21, "PBEsol": 693.21}, {"member": "NF3", "note": "1s of F, bonded to Al of the surface; the mean of 1 at 688.40 and 2 at 688.98 in r²SCAN; its sort is unchecked against measurements", "r²SCAN": 688.78, "HSE06": 688.65, "PBEsol": 688.84}], "agreement": {"margin": 0.1, "all methods": {"on_each_member's_sign": {"agree": 2, "disagree": 0}, "on_each_pair's_order": {"agree": 1, "disagree": 0}}, "HSE06 against r²SCAN": {"on_each_member's_sign": {"agree": 2, "disagree": 0}, "on_each_pair's_order": {"agree": 1, "disagree": 0}, "mean_difference": -0.115, "mean_absolute_difference_as_percent_of_the_mean_size": 0.0, "mean_absolute_difference_in_changes_between_members_as_percent_of_their_mean_size": 0.7}, "PBEsol against r²SCAN": {"on_each_member's_sign": {"agree": 2, "disagree": 0}, "on_each_pair's_order": {"agree": 1, "disagree": 0}, "mean_difference": -0.02, "mean_absolute_difference_as_percent_of_the_mean_size": 0.0, "mean_absolute_difference_in_changes_between_members_as_percent_of_their_mean_size": 3.5}}}, {"quantity": "shift from the substrate's own line, of a surface atom that the species has changed, in eV", "methods_and_checks": ["Plane-wave PAW DFT in VASP 6.6.1, as the difference of total energies with and without a core hole, corrected on a surface for the hole's periodic images. Each functional takes the same structure, which r²SCAN+rVV10 in our DFT code relaxed, mostly from a learned potential's proposal. Each element's binding energies are tied to one measured line, so the functionals' agreement on their size shows little, and it's their changes between members that test them. The runs have a frozen core, and on our test molecules r²SCAN's 2p shifts of Al, Si, P and S were on average 6 to 7% larger than all-electron PySCF's, by up to 0.6 eV, and some metals' were off by as large a share or more. A small shift whose initial- and final-state parts nearly cancel can be off by a larger one. A member with unlike atoms of an element gives the sort that its note names. Unless the quantity names an element, that atom can be of another element from one member to the next, as the one that binds comes first. Outside metals each face has its own zero, its vacuum level, so a change of binding energy between faces includes that of their potentials, and spectra wouldn't show it as it stands. Members can differ in their site and coverage, and their own records have the known errors."], "members": [{"member": "BF3", "note": "2p3/2 of surface Al bonded to 3 N, and to F of the species; its sort is unchecked against measurements", "r²SCAN": 0.93, "HSE06": 0.97, "PBEsol": 0.87}, {"member": "NF3", "note": "2p3/2 of surface Al bonded to 3 N, and to F of the species; the mean of 1 at -0.23 and 2 at 0.64 in r²SCAN; its sort is unchecked against measurements", "r²SCAN": 0.35, "HSE06": 0.38, "PBEsol": 0.33}], "agreement": {"margin": 0.1, "all methods": {"on_each_member's_sign": {"agree": 2, "disagree": 0}, "on_each_pair's_order": {"agree": 1, "disagree": 0}}, "HSE06 against r²SCAN": {"on_each_member's_sign": {"agree": 2, "disagree": 0}, "on_each_pair's_order": {"agree": 1, "disagree": 0}, "mean_difference": 0.035, "mean_absolute_difference_as_percent_of_the_mean_size": 5.5, "mean_absolute_difference_in_changes_between_members_as_percent_of_their_mean_size": 1.7}, "PBEsol against r²SCAN": {"on_each_member's_sign": {"agree": 2, "disagree": 0}, "on_each_pair's_order": {"agree": 1, "disagree": 0}, "mean_difference": -0.04, "mean_absolute_difference_as_percent_of_the_mean_size": 6.3, "mean_absolute_difference_in_changes_between_members_as_percent_of_their_mean_size": 6.9}}}]}